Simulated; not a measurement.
{"property": "migration barrier of a dopant or an impurity", "host": "BN", "host_structure": "zinc-blende", "guest": "Fe", "defect": "interstitial Fe", "charge": 0, "unpaired_electrons": 2, "choice_of_charge": "A rough first look in r²SCAN tried the charges +3, +2, +1 and 0, and set aside +3, for which it had no lowest form that held its carriers. This one was taken as the lowest of the rest over part of the gap. It needn't be the stable one at a given Fermi level.", "definition": "The highest point of the lowest path that was found on which the guest can travel without end in at least one direction, counted from the defect's lowest form (a form is a relaxed local minimum), at a fixed charge and spin. As for diffusion in equilibrium, the path needn't pass through that form, though a guest that starts there has to get out of it first. The guest may take a host atom's site while that atom stays beside it (within 3.3 Å for the lowest form, unless the path has a lower one, and about 4.7 Å on the way, or 0.3 Å more in the larger cell). It leaves out the energy to form the defect, and any trapping at others.", "method": "Plane-wave PAW DFT in our DFT code, on the host's r²SCAN lattice, with the supercell fixed and all atoms free. Forms were relaxed from many starts and joined by climbing-image elastic bands, in r²SCAN at 420 eV, in 128 sites with one mean-value k-point. The search then went on from its low forms and hops in 432 sites with the Γ point. In all it took 154 relaxations and 131 bands in r²SCAN. r²SCAN's barrier is from single points on the deciding structures, at 520 eV with one mean-value k-point. HSE06's adds to each of those the change from r²SCAN to HSE06 in the 128-site cell, where both relaxed the forms and the bands. HSE06 had no search of its own. The number of unpaired electrons was held, and a path on which it changes could be lower. There is no zero-point, thermal, spin–orbit or added dispersion term.", "known_errors": "Against measured barriers of interstitials, r²SCAN missed 13 in covalent semiconductors, mostly silicon, by 0.11 eV on average (at worst 0.75 too low); 5 of H, Li and He in TiO₂, SnO₂ and In₂O₃ by 0.42 eV on average (at worst 1.15 too low); and 10 loosely measured ones, most in nitrides, by 0.43 eV on average (at worst 1.15 too low). HSE06 did about as well. None was of a halogen or in HfO₂, ZrO₂ or Al₂O₃, and a measured barrier can include trapping or be along a harder direction. The search can miss a lower form or path. A second one, with other random starts and twice the effort, moved 3 of 97 barriers by over 0.1 eV. VASP, on the same structures, came within 0.02 eV of 18 r²SCAN barriers of closed-shell defects in hosts with a gap, on average, and 0.11 at worst.", "migration_barrier_eV": {"r2SCAN": 1.19, "HSE06": 0.99}, "r2SCAN_barrier_is_for_travel": "in all three dimensions", "directions": {"about": "These are r²SCAN's as relaxed, and those by extent count from form A. Directions and planes are in the conventional cell, and stand for their equivalents, which together may span more dimensions than one path does. All but the lowest had a lighter search, and so are upper bounds.", "r2SCAN_barriers_by_extent_of_travel_eV": {"in all three dimensions": 1.19}}, "path": {"about": "Structures and energies here are r²SCAN's as relaxed, before the final single points, and energies count from form A. A letter stands for all of a form's copies by symmetry, and a hop may be taken either way. Up to five of the lowest forms are listed, with those on the path. Other atoms than those named may lie well off their sites.", "forms": {"A": {"r2SCAN_energy_eV": 0.0, "is": "Fe between the sites. Nearest to the guest are 4 B at 1.79 to 1.87 Å and 6 N at 1.91 to 2.06 Å."}, "B": {"r2SCAN_energy_eV": 0.07, "is": "Fe between the sites. Nearest to the guest are 4 B at 1.76 to 1.85 Å and 6 N at 1.91 to 2.05 Å."}, "C": {"r2SCAN_energy_eV": 0.23, "is": "Fe between the sites. Nearest to the guest are 1 N at 1.67 Å, 3 B at 1.84 to 1.85 Å and 3 N at 1.88 to 1.91 Å."}, "D": {"r2SCAN_energy_eV": 0.35, "is": "Fe between the sites. Nearest to the guest are 1 N at 1.64 Å, 3 B at 1.83 to 1.84 Å and 3 N at 1.88 to 1.92 Å."}, "E": {"r2SCAN_energy_eV": 0.66, "is": "Fe between the sites. Nearest to the guest are 4 N at 1.77 to 1.88 Å and 6 B at 1.86 to 2.10 Å."}}, "hops": [{"hop": 1, "between": ["A", "C"], "largest_moves": "Fe by 1.3 Å", "r2SCAN_energies_along_it_eV": [0.0, 1.19, 0.55, 0.41, 0.23], "is_the_highest": true, "its_moments_or_occupations_change_on_the_way": true}], "a_sequence_of_hops_that_repeats": [1, 1], "at_the_highest_saddle": "Nearest to the guest are 3 B at 1.76 to 1.89 Å and 3 N at 1.79 to 1.86 Å."}, "r2SCAN_as_relaxed_by_sites_in_the_supercell_eV": {"128": 1.28, "432": 1.19, "128, for the larger cell's form and saddle": 1.3}, "structures": {"about": "The cells are the host's r²SCAN ones. The atoms are those within 4.5 Å of the guest, in Å from it, as r²SCAN relaxed them. The saddle needn't lie beside the lowest form.", "space_group": "F-43m (216)", "conventional_cell_ang": [[3.61, 0.0, 0.0], [0.0, 3.61, 0.0], [0.0, 0.0, 3.61]], "supercell_ang": [[0.0, 10.829, 10.829], [10.829, 0.0, 10.829], [10.829, 10.829, 0.0]], "lowest_form": ["Fe 0.00 0.00 0.00", "B -1.04 1.28 0.68", "B 1.28 -0.68 1.04", "B -0.68 -1.04 -1.28", "B 1.08 1.08 -1.08", "N 0.07 -1.89 -0.29", "N 0.29 0.07 1.89", "N -1.89 0.29 -0.07", "N 0.15 0.09 -2.05", "N 0.09 2.05 -0.15", "N 2.05 0.15 -0.09", "B -0.78 -2.61 0.72", "B -0.72 -0.78 2.61", "B -2.61 -0.72 0.78", "N -1.65 -1.65 1.65", "B -2.64 1.07 -1.06", "B 1.07 1.06 2.64", "B 1.06 -2.64 -1.07", "B -0.78 1.03 -2.87", "B 2.87 -0.78 -1.03", "B 1.03 2.87 0.78", "N 2.01 -1.73 1.72", "N -1.73 -1.72 -2.01", "N -1.72 2.01 1.73", "B 1.07 -0.79 -2.89", "B 2.89 1.07 0.79", "B -0.79 2.89 -1.07", "N 1.96 -1.68 -1.95", "N -1.68 1.95 -1.96", "N 1.95 1.96 1.68", "N 1.95 1.95 -1.95", "B 1.04 -2.60 2.59", "B -2.60 -2.59 -1.04", "B -2.59 1.04 2.60", "N -3.48 -1.66 -0.14", "N -1.66 0.14 3.48", "N 0.14 -3.48 1.66", "N 0.15 -1.70 3.51", "N -1.70 -3.51 -0.15", "N -3.51 0.15 1.70", "B -2.60 -0.77 -2.87", "B 2.87 -2.60 0.77", "B -0.77 2.87 2.60", "B -0.77 -2.63 -2.90", "B 2.90 -0.77 2.63", "B -2.63 2.90 0.77", "N -3.50 0.14 -1.96", "N 1.96 -3.50 -0.14", "N 0.14 1.96 3.50", "N 0.14 -3.53 -1.99", "N 1.99 0.14 3.53", "N -3.53 1.99 -0.14", "N 3.76 -1.68 -0.13", "N -1.68 0.13 -3.76", "N 0.13 3.76 1.68", "N -1.69 3.77 -0.14", "N 0.14 -1.69 -3.77", "N 3.77 0.14 1.69", "B 1.03 2.85 -2.86", "B 2.86 1.03 -2.85", "B 2.85 2.86 -1.03", "N 0.13 1.94 -3.75", "N 1.94 3.75 -0.13", "N 3.75 0.13 -1.94", "N 1.96 0.13 -3.77", "N 0.13 3.77 -1.96", "N 3.77 1.96 -0.13", "B -2.56 -2.56 2.56"], "highest_saddle": ["Fe 0.00 0.00 0.00", "B -0.39 -0.77 -1.54", "N 0.34 -1.65 -0.60", "B 1.54 -0.28 0.87", "N -1.65 0.75 -0.24", "N 0.56 0.50 1.71", "B -0.73 1.67 0.49", "B 1.27 1.41 -1.22", "N 0.40 0.45 -2.19", "N 2.23 0.53 -0.28", "N -1.38 -1.27 1.44", "B -0.51 -2.29 0.48", "N 0.36 2.40 -0.35", "B -2.36 -0.33 0.58", "B -0.46 -0.40 2.43", "B 1.36 -2.33 -1.31", "N -1.48 -1.39 -2.24", "N 2.27 -1.35 1.53", "B -2.38 1.46 -1.26", "B 1.34 1.46 2.46", "N -1.45 2.39 1.53", "B 3.10 -0.42 -1.22", "N 2.22 -1.33 -2.16", "B 1.32 -0.43 -3.07", "B -0.53 1.39 -3.05", "N 0.40 -3.12 1.45", "B -2.34 -2.24 -1.26", "N -1.42 2.32 -2.15", "N -3.21 -1.29 -0.35", "B 3.13 1.44 0.59", "N -1.45 -3.17 -0.36", "B 1.30 -2.23 2.39", "B -0.53 3.26 -1.26", "B 1.29 3.24 0.58", "N 2.21 2.34 1.49", "N 0.41 -1.33 3.31", "N -1.41 0.51 3.28", "N -3.26 0.52 1.51", "B -2.33 1.42 2.40", "N 2.18 2.30 -2.13", "B 3.12 -2.23 0.57", "N 2.24 -3.16 -0.35", "B -2.34 -0.41 -3.07", "B -0.51 -2.29 -3.11", "N -3.24 0.51 -2.16", "N 0.41 -3.21 -2.22", "B -2.30 -2.19 2.35", "B 3.15 -0.40 2.43", "N 2.25 0.51 3.34", "N -3.28 2.37 -0.34", "B -2.37 3.26 0.57", "B -0.51 3.25 2.41", "N 0.40 2.34 3.32", "N 0.40 -1.33 -3.97", "N 4.00 -1.31 -0.33", "N -1.42 0.49 -3.95", "B 1.31 -4.03 0.56", "B -0.51 -4.05 -1.27", "N 4.02 0.51 1.49", "B -4.12 -0.39 -1.24", "N -1.43 4.14 -0.34", "N 0.39 4.13 1.48", "B -4.14 1.43 0.57", "B 1.32 -0.40 4.20", "B -0.50 1.42 4.19"]}, "warnings_in_any_run_including_those_set_aside": {"cutoff_below_recommended": "The cutoff of 420 eV is below the recommended 500 eV.", "changed_orbitals": "An atom's p, d or f electrons moved to other orbitals or atoms between two SCF runs.", "lost_moment": "An atom or the cell lost its initial magnetic moment.", "changed_spin": "The magnetic moment of an atom or the cell changed by 1.2 Bohr magnetons between two SCF runs.", "neb_end_point": "The first end point is at least 0.116 eV higher than another geometry on the same side of the energy maximum, so the barrier from this end point is underestimated.", "neb_electronic_states": "The barrier may be based on energies from two different electronic states.", "barrier_in_doubt": "The path is highest at an end point, so it has no barrier, to the accuracy of force_tolerance."}, "run_times": ["a first look at one charge, with several r²SCAN relaxations side by side, in our DFT code (129 atoms): 198 s on 16 vCPUs (AMD EPYC).", "a stretch of the search, which is many r²SCAN relaxations and elastic bands, in our DFT code, 8 runs (129 to 433 atoms): 871 to 7,418 s each on 16 vCPUs (AMD EPYC).", "r²SCAN single point, in our DFT code, 4 runs (129 atoms): 12 to 21 s each on 16 vCPUs (AMD EPYC).", "r²SCAN single point, at the higher cutoff and on the finer mesh, in our DFT code, 3 runs (433 atoms): 137 to 172 s each on 16 vCPUs (AMD EPYC).", "relaxations in r²SCAN and then in HSE06, in our DFT code, 2 runs (129 atoms): 123 to 140 s each on 16 vCPUs (AMD EPYC).", "elastic bands in r²SCAN and then in HSE06, with their ends' relaxations, in our DFT code (129 atoms): 1,296 s on 16 vCPUs (AMD EPYC).", "HSE06 single point, in our DFT code (129 atoms): 137 s on 16 vCPUs (AMD EPYC)."]}